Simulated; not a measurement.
{"series": "added HF, on bare 4H-SiC(11-20)", "what_changes": "the coverage", "about": "These values are gathered from the members' own records, and the series may have further members that aren't given here. A pair of members is compared in the methods that have both. The methods disagree on it if two put it in opposite orders, each by more than any stated margin, and it's otherwise too close to tell if one is within that margin. Signs are counted likewise. A percentage is null where the mean size is within the margin. Agreement between methods doesn't show that they're right.", "quantities": [{"quantity": "the mean energy of HF(g) → HF(surface, split or whole), in eV", "methods_and_checks": ["r²SCAN+rVV10, on the lowest structures that a search on learned potentials and DFT's relaxations found. A mean or a change counts from the starting surface. RPBE, rev-vdW-DF2 and HSE06 are single points on the r²SCAN+rVV10 structures and lattice, and of those only rev-vdW-DF2 has dispersion. The cell keeps the untreated lattice, so a modified layer can be strained. Energies have no zero-point, thermal or spin–orbit terms, and none is a barrier. Against measurements, r²SCAN+rVV10 overbound atoms on metals by a mean 12% of their bonds (28% for halogens), where RPBE erred by 5%, and its shifts of levels were off by 38%. Both missed our marks. No binding energy was checked on a semiconductor."], "members": [{"member": "0.9 per nm², or 1/2 for each (1×1) cell of the unreconstructed face", "note": "The added atoms lie on the surface, and break none of its back bonds. Still whole: 0 of the 1 HF.", "r²SCAN+rVV10": -3.94, "RPBE": -3.29, "rev-vdW-DF2": -3.68, "HSE06": -3.71}, {"member": "3.7 per nm², or 2 for each (1×1) cell of the unreconstructed face", "note": "The added atoms lie on the surface, and break none of its back bonds. Still whole: 0 of the 4 HF.", "r²SCAN+rVV10": -4.11, "RPBE": -3.43, "rev-vdW-DF2": -3.83, "HSE06": -3.87}, {"member": "7.5 per nm², or 4 for each (1×1) cell of the unreconstructed face", "note": "The added atoms lie on the surface, and break none of its back bonds. Still whole: 0 of the 8 HF.", "r²SCAN+rVV10": -4.1, "RPBE": -3.4, "rev-vdW-DF2": -3.8, "HSE06": -3.86}, {"member": "11.2 per nm², or 6 for each (1×1) cell of the unreconstructed face", "note": "Back bonds broken in the cell: 4. Added atoms that lie beneath a neighbour: 1. Atoms other than H, N, O, S and halogens that lie over 1.2 Å from the starting places that they best match: 1 C (up to 3.3 Å; 1 lifted by over 1.5 Å, and at most 2.3) and 2 Si (up to 4.4 Å; 2 lifted by over 1.5 Å, and at most 3.9). Still whole: 0 of the 12 HF.", "r²SCAN+rVV10": -3.17, "RPBE": -2.6, "rev-vdW-DF2": -2.92, "HSE06": -2.95}, {"member": "14.9 per nm², or 8 for each (1×1) cell of the unreconstructed face", "note": "Back bonds broken in the cell: 14. Added atoms that lie beneath a neighbour: 1. Atoms other than H, N, O, S and halogens that lie over 1.2 Å from the starting places that they best match: 2 C (up to 4.5 Å; 2 lifted by over 1.5 Å, and at most 3.2) and 4 Si (up to 5.2 Å; 4 lifted by over 1.5 Å, and at most 4.6). Still whole: 0 of the 16 HF. New bonds among the surface's own atoms: 6 C–Si.", "r²SCAN+rVV10": -2.8, "RPBE": -2.29, "rev-vdW-DF2": -2.57, "HSE06": -2.58}], "agreement": {"margin": 0.03, "all methods": {"on_each_member's_sign": {"agree": 5, "disagree": 0}, "on_each_pair's_order": {"agree": 9, "disagree": 0, "too_close_to_tell": 1}}, "RPBE against r²SCAN+rVV10": {"on_each_member's_sign": {"agree": 5, "disagree": 0}, "on_each_pair's_order": {"agree": 9, "disagree": 0, "too_close_to_tell": 1}, "mean_difference": 0.622, "mean_absolute_difference_as_percent_of_the_mean_size": 17.2, "mean_absolute_difference_in_changes_between_members_as_percent_of_their_mean_size": 13.8}, "rev-vdW-DF2 against r²SCAN+rVV10": {"on_each_member's_sign": {"agree": 5, "disagree": 0}, "on_each_pair's_order": {"agree": 9, "disagree": 0, "too_close_to_tell": 1}, "mean_difference": 0.264, "mean_absolute_difference_as_percent_of_the_mean_size": 7.3, "mean_absolute_difference_in_changes_between_members_as_percent_of_their_mean_size": 4.8}, "HSE06 against r²SCAN+rVV10": {"on_each_member's_sign": {"agree": 5, "disagree": 0}, "on_each_pair's_order": {"agree": 9, "disagree": 0, "too_close_to_tell": 1}, "mean_difference": 0.23, "mean_absolute_difference_as_percent_of_the_mean_size": 6.3, "mean_absolute_difference_in_changes_between_members_as_percent_of_their_mean_size": 1.7}}}, {"quantity": "the rise of the vacuum level over the slab's inside, in eV", "methods_and_checks": [{"for": ["0.9 per nm², or 1/2 for each (1×1) cell of the unreconstructed face", "3.7 per nm², or 2 for each (1×1) cell of the unreconstructed face", "7.5 per nm², or 4 for each (1×1) cell of the unreconstructed face"], "about": "r²SCAN+rVV10, on the lowest structures that a search on learned potentials and DFT's relaxations found. A mean or a change counts from the starting surface. RPBE, rev-vdW-DF2 and HSE06 are single points on the r²SCAN+rVV10 structures and lattice, and of those only rev-vdW-DF2 has dispersion. The cell keeps the untreated lattice, so a modified layer can be strained. Energies have no zero-point, thermal or spin–orbit terms, and none is a barrier. Against measurements, r²SCAN+rVV10 overbound atoms on metals by a mean 12% of their bonds (28% for halogens), where RPBE erred by 5%, and its shifts of levels were off by 38%. Both missed our marks. No binding energy was checked on a semiconductor."}, {"for": ["11.2 per nm², or 6 for each (1×1) cell of the unreconstructed face", "14.9 per nm², or 8 for each (1×1) cell of the unreconstructed face"], "about": "r²SCAN+rVV10, on the lowest structures that a search on learned potentials and DFT's relaxations found. A mean or a change counts from the starting surface. RPBE, rev-vdW-DF2 and HSE06 are single points on the r²SCAN+rVV10 structures and lattice, and of those only rev-vdW-DF2 has dispersion. The cell keeps the untreated lattice, so a modified layer can be strained. Energies have no zero-point, thermal or spin–orbit terms, and none is a barrier. Against measurements, r²SCAN+rVV10 overbound atoms on metals by a mean 12% of their bonds (28% for halogens), where RPBE erred by 5%, and its shifts of levels were off by 38%. Both missed our marks. No binding energy was checked on a semiconductor. A rebuilt layer's shift of levels depends on the structure that its search ended in, which all the methods share. In 76 such layers a second search moved it by a mean 22% (0.24 eV) in r²SCAN+rVV10, and by up to 2 eV, with a change of sign. It moved 78 plain overlayers' shifts by a mean 4%, and seven of those by 0.05 to 0.5 eV."}], "members": [{"member": "0.9 per nm², or 1/2 for each (1×1) cell of the unreconstructed face", "r²SCAN+rVV10": 0.04, "RPBE": 0.05, "rev-vdW-DF2": 0.04, "HSE06": 0.06}, {"member": "3.7 per nm², or 2 for each (1×1) cell of the unreconstructed face", "r²SCAN+rVV10": 0.12, "RPBE": 0.13, "rev-vdW-DF2": 0.1, "HSE06": 0.18}, {"member": "7.5 per nm², or 4 for each (1×1) cell of the unreconstructed face", "r²SCAN+rVV10": 0.37, "RPBE": 0.4, "rev-vdW-DF2": 0.35, "HSE06": 0.52}, {"member": "11.2 per nm², or 6 for each (1×1) cell of the unreconstructed face", "r²SCAN+rVV10": 0.84, "RPBE": 0.86, "rev-vdW-DF2": 0.81, "HSE06": 1.01}, {"member": "14.9 per nm², or 8 for each (1×1) cell of the unreconstructed face", "r²SCAN+rVV10": 0.45, "RPBE": 0.49, "rev-vdW-DF2": 0.42, "HSE06": 0.6}], "agreement": {"margin": 0.03, "all methods": {"on_each_member's_sign": {"agree": 5, "disagree": 0}, "on_each_pair's_order": {"agree": 10, "disagree": 0}}, "RPBE against r²SCAN+rVV10": {"on_each_member's_sign": {"agree": 5, "disagree": 0}, "on_each_pair's_order": {"agree": 10, "disagree": 0}, "mean_difference": 0.022, "mean_absolute_difference_as_percent_of_the_mean_size": 6.0, "mean_absolute_difference_in_changes_between_members_as_percent_of_their_mean_size": 4.1}, "rev-vdW-DF2 against r²SCAN+rVV10": {"on_each_member's_sign": {"agree": 5, "disagree": 0}, "on_each_pair's_order": {"agree": 10, "disagree": 0}, "mean_difference": -0.02, "mean_absolute_difference_as_percent_of_the_mean_size": 5.5, "mean_absolute_difference_in_changes_between_members_as_percent_of_their_mean_size": 3.6}, "HSE06 against r²SCAN+rVV10": {"on_each_member's_sign": {"agree": 5, "disagree": 0}, "on_each_pair's_order": {"agree": 10, "disagree": 0}, "mean_difference": 0.11, "mean_absolute_difference_as_percent_of_the_mean_size": 30.2, "mean_absolute_difference_in_changes_between_members_as_percent_of_their_mean_size": 20.2}}}, {"quantity": "the energy to take off SiF(g), in eV"}, {"quantity": "the energy to take off SiF₄(g), in eV", "methods_and_checks": ["r²SCAN+rVV10. Each value is one local removal from the lowest structure that a search found, with ligands from within 5 Å. What stays behind was only relaxed, so a value is an upper bound, and can jump by several eV between members with the atom that was within reach and how well its hole heals. All the methods share those structures, so their agreement doesn't make such a jump a trend in etching. None has been checked against a measurement. RPBE, rev-vdW-DF2 and HSE06 are single points on the r²SCAN+rVV10 structures and lattice, and of those only rev-vdW-DF2 has dispersion. The cell keeps the untreated lattice, so a modified layer can be strained. Energies have no zero-point, thermal or spin–orbit terms, and none is a barrier."], "members": [{"member": "7.5 per nm², or 4 for each (1×1) cell of the unreconstructed face", "note": "Bonds cut: 3 C–Si and 3 Si–F. It had 1 of its 4 ligands, and took 3 from other atoms.", "r²SCAN+rVV10": 9.96, "RPBE": 8.21, "rev-vdW-DF2": 9.42, "HSE06": 9.6}, {"member": "11.2 per nm², or 6 for each (1×1) cell of the unreconstructed face", "note": "Bonds cut: 1 C–Si and 1 Si–F. It had 3 of its 4 ligands, and took 1 from other atoms.", "r²SCAN+rVV10": 2.98, "RPBE": 2.16, "rev-vdW-DF2": 2.7, "HSE06": 2.65}, {"member": "14.9 per nm², or 8 for each (1×1) cell of the unreconstructed face", "note": "Bonds cut: 1 C–Si and 1 Si–F. It had 3 of its 4 ligands, and took 1 from other atoms.", "r²SCAN+rVV10": 3.2, "RPBE": 2.52, "rev-vdW-DF2": 2.95, "HSE06": 2.93}], "agreement": {"margin": 0.03, "all methods": {"on_each_member's_sign": {"agree": 3, "disagree": 0}, "on_each_pair's_order": {"agree": 3, "disagree": 0}}, "RPBE against r²SCAN+rVV10": {"on_each_member's_sign": {"agree": 3, "disagree": 0}, "on_each_pair's_order": {"agree": 3, "disagree": 0}, "mean_difference": -1.08, "mean_absolute_difference_as_percent_of_the_mean_size": 20.1, "mean_absolute_difference_in_changes_between_members_as_percent_of_their_mean_size": 15.3}, "rev-vdW-DF2 against r²SCAN+rVV10": {"on_each_member's_sign": {"agree": 3, "disagree": 0}, "on_each_pair's_order": {"agree": 3, "disagree": 0}, "mean_difference": -0.357, "mean_absolute_difference_as_percent_of_the_mean_size": 6.6, "mean_absolute_difference_in_changes_between_members_as_percent_of_their_mean_size": 4.2}, "HSE06 against r²SCAN+rVV10": {"on_each_member's_sign": {"agree": 3, "disagree": 0}, "on_each_pair's_order": {"agree": 3, "disagree": 0}, "mean_difference": -0.32, "mean_absolute_difference_as_percent_of_the_mean_size": 5.9, "mean_absolute_difference_in_changes_between_members_as_percent_of_their_mean_size": 1.3}}}, {"quantity": "the energy to take off CF₄(g), in eV", "methods_and_checks": ["r²SCAN+rVV10. Each value is one local removal from the lowest structure that a search found, with ligands from within 5 Å. What stays behind was only relaxed, so a value is an upper bound, and can jump by several eV between members with the atom that was within reach and how well its hole heals. All the methods share those structures, so their agreement doesn't make such a jump a trend in etching. None has been checked against a measurement. RPBE, rev-vdW-DF2 and HSE06 are single points on the r²SCAN+rVV10 structures and lattice, and of those only rev-vdW-DF2 has dispersion. The cell keeps the untreated lattice, so a modified layer can be strained. Energies have no zero-point, thermal or spin–orbit terms, and none is a barrier."], "members": [{"member": "7.5 per nm², or 4 for each (1×1) cell of the unreconstructed face", "note": "Bonds cut: 4 Si–F, 3 C–Si and 1 C–H. It had none of its 4 ligands, and took 4 from other atoms.", "r²SCAN+rVV10": 14.11, "RPBE": 11.92, "rev-vdW-DF2": 13.23, "HSE06": 13.26}, {"member": "11.2 per nm², or 6 for each (1×1) cell of the unreconstructed face", "note": "Bonds cut: 2 C–Si, 2 C–H and 4 Si–F. It had none of its 4 ligands, and took 4 from other atoms.", "r²SCAN+rVV10": 10.49, "RPBE": 9.24, "rev-vdW-DF2": 9.78, "HSE06": 9.87}, {"member": "14.9 per nm², or 8 for each (1×1) cell of the unreconstructed face", "note": "Bonds cut: 2 C–Si, 2 C–H and 4 Si–F. It had none of its 4 ligands, and took 4 from other atoms.", "r²SCAN+rVV10": 11.28, "RPBE": 9.96, "rev-vdW-DF2": 10.45, "HSE06": 10.67}], "agreement": {"margin": 0.03, "all methods": {"on_each_member's_sign": {"agree": 3, "disagree": 0}, "on_each_pair's_order": {"agree": 3, "disagree": 0}}, "RPBE against r²SCAN+rVV10": {"on_each_member's_sign": {"agree": 3, "disagree": 0}, "on_each_pair's_order": {"agree": 3, "disagree": 0}, "mean_difference": -1.59, "mean_absolute_difference_as_percent_of_the_mean_size": 13.3, "mean_absolute_difference_in_changes_between_members_as_percent_of_their_mean_size": 26.0}, "rev-vdW-DF2 against r²SCAN+rVV10": {"on_each_member's_sign": {"agree": 3, "disagree": 0}, "on_each_pair's_order": {"agree": 3, "disagree": 0}, "mean_difference": -0.807, "mean_absolute_difference_as_percent_of_the_mean_size": 6.7, "mean_absolute_difference_in_changes_between_members_as_percent_of_their_mean_size": 4.7}, "HSE06 against r²SCAN+rVV10": {"on_each_member's_sign": {"agree": 3, "disagree": 0}, "on_each_pair's_order": {"agree": 3, "disagree": 0}, "mean_difference": -0.693, "mean_absolute_difference_as_percent_of_the_mean_size": 5.8, "mean_absolute_difference_in_changes_between_members_as_percent_of_their_mean_size": 6.6}}}, {"quantity": "the energy to take off SiF₃(g), in eV", "methods_and_checks": ["r²SCAN+rVV10. Each value is one local removal from the lowest structure that a search found, with ligands from within 5 Å. What stays behind was only relaxed, so a value is an upper bound, and can jump by several eV between members with the atom that was within reach and how well its hole heals. All the methods share those structures, so their agreement doesn't make such a jump a trend in etching. None has been checked against a measurement. RPBE, rev-vdW-DF2 and HSE06 are single points on the r²SCAN+rVV10 structures and lattice, and of those only rev-vdW-DF2 has dispersion. The cell keeps the untreated lattice, so a modified layer can be strained. Energies have no zero-point, thermal or spin–orbit terms, and none is a barrier."], "members": [{"member": "11.2 per nm², or 6 for each (1×1) cell of the unreconstructed face", "note": "Bonds cut: 1 C–Si. It had 3 of its 3 ligands already.", "r²SCAN+rVV10": 4.2, "RPBE": 3.57, "rev-vdW-DF2": 4.16, "HSE06": 4.03}, {"member": "14.9 per nm², or 8 for each (1×1) cell of the unreconstructed face", "note": "Bonds cut: 1 C–Si. It had 3 of its 3 ligands already.", "r²SCAN+rVV10": 4.35, "RPBE": 3.76, "rev-vdW-DF2": 4.32, "HSE06": 4.21}], "agreement": {"margin": 0.03, "all methods": {"on_each_member's_sign": {"agree": 2, "disagree": 0}, "on_each_pair's_order": {"agree": 1, "disagree": 0}}, "RPBE against r²SCAN+rVV10": {"on_each_member's_sign": {"agree": 2, "disagree": 0}, "on_each_pair's_order": {"agree": 1, "disagree": 0}, "mean_difference": -0.61, "mean_absolute_difference_as_percent_of_the_mean_size": 14.3, "mean_absolute_difference_in_changes_between_members_as_percent_of_their_mean_size": 26.7}, "rev-vdW-DF2 against r²SCAN+rVV10": {"on_each_member's_sign": {"agree": 2, "disagree": 0}, "on_each_pair's_order": {"agree": 1, "disagree": 0}, "mean_difference": -0.035, "mean_absolute_difference_as_percent_of_the_mean_size": 0.8, "mean_absolute_difference_in_changes_between_members_as_percent_of_their_mean_size": 6.7}, "HSE06 against r²SCAN+rVV10": {"on_each_member's_sign": {"agree": 2, "disagree": 0}, "on_each_pair's_order": {"agree": 1, "disagree": 0}, "mean_difference": -0.155, "mean_absolute_difference_as_percent_of_the_mean_size": 3.6, "mean_absolute_difference_in_changes_between_members_as_percent_of_their_mean_size": 20.0}}}]}